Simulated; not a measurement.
{"material": "amorphous Al₀.₇Ga₀.₃O₁.₅ on Ge", "family": "amorphous insulators on silicon, germanium and other cubic channels", "design": {"channel": "Ge", "host": "Al", "guest": "Ga", "share": 0.3, "nitrogen": 0}, "what": "one cell of amorphous Al₀.₇Ga₀.₃O₁.₅", "formula": "Al35Ga15O75", "method": "Quenched from the melt with the learned potential PET-MAD, which also gave the vibrations, and relaxed with its cell in r²SCAN (our DFT code). The gap with vibrations is from one snapshot, so its difference from the gap at rest is noisy. A gap is at Γ. It passes over one filled level for every 20 anions, and up to as many empty ones that are spread over fewer than ten atoms. Our DFT code is version 0.2.0, and VASP is version 6.6.1, in our patched build r10. PET-MAD gives forces in two ways, as the gradient of its energy and by a quicker direct prediction, which needn't agree with it. This cell was quenched with the gradient, and the glasses in the method's own check against measurements with the direct forces. The optical permittivity is from r²SCAN in VASP.", "check_against_measurements": {"summary": "This method failed its check, against internal photoemission from one group on 12 channels and photoemission from seven groups on silicon. Between channels, a change in the insulator's conduction edge over the channel's valence edge was 0.68 eV off (root mean square), where 0.5 was allowed and predicting no change gives 0.70. A change of insulator was 0.69 eV off for electrons, against 0.64, and 0.87 for holes, against 0.92. Without silica, both were about twice as far off as predicting no change. Against internal photoemission, the conduction edges of insulators other than silica lay 0.5 eV too low on silicon, on average, and 0.5 eV too high on germanium. Barriers for holes were 0.7 eV too high on average, and Al₂O₃'s and HfO₂'s on silicon 0.9 to 2.3 eV too high. Nine of the alloy channels weren't compared, SiGe among them. The channel's gap, which the barrier for electrons subtracts, is unchecked, as are the density, the permittivity and the bonds.", "properties": {}}, "caveats": ["By our own rule, a cell is partly crystallised if its cations' strongest Bragg peak is over half a perfect crystal's. Glassy ones have 0.15 to 0.4 of it, and some lie between.", "The hybrid's gaps of these glasses can miss those of real films by about 2 eV either way. Silica's is 9.9 eV against a measured 8.9 (Afanas'ev and Stesmans, 2000)."], "quench_ps": 14.4, "partly_crystallised": false, "density_g_cm3": 3.594, "optical_permittivity_zz": 2.854, "gap_ev": {"r2scan": 3.679, "hse06": 4.815, "dielectric_dependent_pbe0": 6.578, "dielectric_dependent_pbe0_with_vibrations": 6.339}, "cations": {"Al": {"anions_around": 4.514, "median_bond_angstrom": 1.806}, "Ga": {"anions_around": 4.4, "median_bond_angstrom": 1.879}}, "largest_force_left_ev_angstrom": 0.036, "structure_from_learned_potential": {"lattice_angstrom": [[11.382, 0.0, 0.0], [0.0, 11.382, 0.0], [0.0, 0.0, 11.382]], "sites_fractional": [["O", 0.508, 0.1556, 0.1482], ["O", 0.8254, 0.9975, 0.4291], ["O", 0.8463, 0.4401, 0.068], ["O", 0.5282, 0.3122, 0.3551], ["Al", 0.4179, 0.1776, 0.6504], ["O", 0.9904, 0.2019, 0.4318], ["Al", 0.3132, 0.2862, 0.9016], ["O", 0.4055, 0.0313, 0.5983], ["Al", 0.0391, 0.6242, 0.8089], ["O", 0.2703, 0.6009, 0.1433], ["O", 0.1779, 0.0364, 0.4131], ["O", 0.1682, 0.0515, 0.6364], ["Al", 0.6162, 0.7861, 0.522], ["O", 0.0198, 0.0253, 0.2342], ["Al", 0.977, 0.451, 0.1517], ["O", 0.1226, 0.2583, 0.6475], ["Al", 0.5313, 0.5285, 0.8711], ["Al", 0.0438, 0.1384, 0.9644], ["Al", 0.3927, 0.5134, 0.1998], ["Al", 0.2578, 0.0877, 0.2928], ["Ga", 0.3733, 0.874, 0.1316], ["Ga", 0.9942, 0.1931, 0.2403], ["Ga", 0.1093, 0.146, 0.523], ["Al", 0.4676, 0.7474, 0.3363], ["O", 0.8955, 0.8155, 0.2191], ["Al", 0.6897, 0.4555, 0.1261], ["Ga", 0.815, 0.4487, 0.9049], ["O", 0.8798, 0.9433, 0.8647], ["Al", 0.2442, 0.666, 0.288], ["O", 0.1993, 0.834, 0.5876], ["O", 0.6078, 0.0908, 0.3937], ["Al", 0.5066, 0.3043, 0.0562], ["O", 0.973, 0.6059, 0.1712], ["O", 0.7889, 0.0667, 0.6658], ["Ga", 0.8552, 0.62, 0.5275], ["O", 0.4799, 0.3875, 0.9098], ["Al", 0.283, 0.9448, 0.6696], ["Al", 0.1629, 0.6843, 0.0533], ["O", 0.7709, 0.7776, 0.5564], ["O", 0.5668, 0.1923, 0.6929], ["O", 0.5552, 0.6909, 0.635], ["O", 0.2487, 0.467, 0.5187], ["Al", 0.5529, 0.0712, 0.0182], ["Al", 0.9151, 0.0328, 0.7421], ["O", 0.4905, 0.7906, 0.1893], ["O", 0.9939, 0.6758, 0.5864], ["O", 0.7591, 0.309, 0.854], ["O", 0.9672, 0.4652, 0.5102], ["O", 0.1714, 0.204, 0.2352], ["O", 0.0509, 0.7833, 0.7858], ["O", 0.1582, 0.6052, 0.9174], ["Al", 0.4764, 0.7269, 0.7647], ["Ga", 0.7603, 0.1443, 0.3931], ["O", 0.5561, 0.6967, 0.8964], ["O", 0.9508, 0.9311, 0.6282], ["O", 0.6681, 0.5274, 0.9674], ["O", 0.6175, 0.7017, 0.3826], ["O", 0.9073, 0.5567, 0.8365], ["O", 0.8208, 0.1566, 0.2455], ["Ga", 0.635, 0.0453, 0.7141], ["O", 0.8655, 0.6479, 0.3685], ["Ga", 0.1052, 0.5529, 0.5287], ["Al", 0.5131, 0.172, 0.2991], ["Ga", 0.3324, 0.9068, 0.9022], ["O", 0.6286, 0.9458, 0.5801], ["Ga", 0.9252, 0.933, 0.3234], ["O", 0.5177, 0.4598, 0.1291], ["O", 0.3186, 0.3961, 0.2756], ["Al", 0.2533, 0.5493, 0.8093], ["O", 0.9562, 0.3562, 0.275], ["O", 0.7123, 0.0532, 0.0427], ["O", 0.2273, 0.9854, 0.8166], ["O", 0.0067, 0.7518, 0.0066], ["O", 0.7262, 0.5236, 0.5297], ["O", 0.3299, 0.1901, 0.7732], ["O", 0.2677, 0.3987, 0.8], ["Ga", 0.1866, 0.8745, 0.4296], ["O", 0.1289, 0.7671, 0.1948], ["Al", 0.0008, 0.7015, 0.3012], ["Al", 0.7469, 0.9368, 0.9419], ["Al", 0.7999, 0.9318, 0.568], ["Al", 0.5958, 0.5394, 0.6098], ["O", 0.3979, 0.0869, 0.3578], ["O", 0.767, 0.7936, 0.9978], ["O", 0.5994, 0.4687, 0.7437], ["Al", 0.9215, 0.3459, 0.4275], ["Al", 0.2273, 0.3303, 0.1628], ["O", 0.1115, 0.4043, 0.1022], ["Al", 0.4973, 0.0026, 0.4707], ["O", 0.5299, 0.1921, 0.9311], ["O", 0.1232, 0.6218, 0.3745], ["Al", 0.8801, 0.7196, 0.0994], ["O", 0.2995, 0.8023, 0.3421], ["O", 0.3971, 0.5974, 0.7989], ["O", 0.2624, 0.9832, 0.1792], ["Al", 0.1713, 0.1399, 0.7701], ["Ga", 0.1131, 0.9249, 0.1445], ["O", 0.3407, 0.3055, 0.0565], ["Al", 0.6611, 0.6819, 0.0084], ["O", 0.4438, 0.96, 0.0074], ["O", 0.9394, 0.1923, 0.0637], ["Ga", 0.6031, 0.3009, 0.8199], ["O", 0.1757, 0.2053, 0.9228], ["O", 0.2676, 0.8071, 0.015], ["Ga", 0.2425, 0.3615, 0.6412], ["O", 0.3876, 0.8487, 0.7574], ["Al", 0.7818, 0.1888, 0.0971], ["O", 0.0686, 0.9825, 0.9997], ["O", 0.4874, 0.8519, 0.4507], ["O", 0.6709, 0.3009, 0.094], ["Al", 0.6463, 0.4033, 0.4158], ["O", 0.7683, 0.2988, 0.4468], ["O", 0.1437, 0.5683, 0.7002], ["Al", 0.7271, 0.6281, 0.3042], ["Al", 0.0107, 0.8686, 0.9086], ["O", 0.6993, 0.4759, 0.2872], ["O", 0.7298, 0.6446, 0.1467], ["O", 0.0302, 0.8335, 0.4032], ["Ga", 0.3862, 0.3967, 0.4323], ["O", 0.3613, 0.2797, 0.5521], ["O", 0.6271, 0.9665, 0.851], ["O", 0.5201, 0.467, 0.4986], ["O", 0.3946, 0.6067, 0.3254], ["O", 0.0136, 0.1211, 0.8109], ["Al", 0.0484, 0.8115, 0.6317]]}, "structure_after_r2scan": {"lattice_angstrom": [[11.159, 0.294, 0.095], [0.294, 11.547, -0.213], [0.095, -0.213, 11.453]], "sites_fractional": [["O", 0.5099, 0.1623, 0.1484], ["O", 0.8368, 0.0035, 0.4349], ["O", 0.8433, 0.4434, 0.0663], ["O", 0.5298, 0.3162, 0.3592], ["Al", 0.4119, 0.1817, 0.6551], ["O", 0.9954, 0.2065, 0.4278], ["Al", 0.2971, 0.2748, 0.9051], ["O", 0.4031, 0.037, 0.5953], ["Al", 0.0386, 0.6117, 0.8134], ["O", 0.2645, 0.5884, 0.1408], ["O", 0.1818, 0.0389, 0.4134], ["O", 0.1595, 0.0527, 0.634], ["Al", 0.6128, 0.7911, 0.519], ["O", 0.0341, 0.0196, 0.2274], ["Al", 0.9719, 0.4462, 0.151], ["O", 0.1208, 0.2626, 0.654], ["Al", 0.5394, 0.5401, 0.8783], ["Al", 0.038, 0.1256, 0.9637], ["Al", 0.386, 0.5028, 0.2039], ["Al", 0.259, 0.0859, 0.2916], ["Ga", 0.3892, 0.8697, 0.1158], ["Ga", 0.9967, 0.187, 0.2366], ["Ga", 0.1107, 0.1528, 0.5254], ["Al", 0.4722, 0.7467, 0.3262], ["O", 0.8921, 0.8163, 0.2269], ["Al", 0.6854, 0.4496, 0.1245], ["Ga", 0.8062, 0.4593, 0.9048], ["O", 0.8794, 0.931, 0.8642], ["Al", 0.2478, 0.6746, 0.276], ["O", 0.2075, 0.8352, 0.5841], ["O", 0.6098, 0.0966, 0.3949], ["Al", 0.5078, 0.3076, 0.0518], ["O", 0.986, 0.6041, 0.1607], ["O", 0.7881, 0.0589, 0.6687], ["Ga", 0.8595, 0.6231, 0.5235], ["O", 0.4998, 0.3984, 0.9125], ["Al", 0.284, 0.9491, 0.6675], ["Al", 0.1215, 0.6438, 0.0737], ["O", 0.7733, 0.7777, 0.5483], ["O", 0.5641, 0.1939, 0.6954], ["O", 0.5521, 0.7022, 0.6323], ["O", 0.2461, 0.4667, 0.5162], ["Al", 0.5526, 0.0771, 0.0156], ["Al", 0.9139, 0.02, 0.7456], ["O", 0.5076, 0.7697, 0.1653], ["O", 0.008, 0.6704, 0.5777], ["O", 0.7626, 0.3194, 0.8477], ["O", 0.9704, 0.4654, 0.5], ["O", 0.1738, 0.2017, 0.2308], ["O", 0.0601, 0.7665, 0.787], ["O", 0.1504, 0.5945, 0.9278], ["Al", 0.4748, 0.7281, 0.7702], ["Ga", 0.7629, 0.1467, 0.4004], ["O", 0.5438, 0.7076, 0.9085], ["O", 0.9536, 0.9149, 0.633], ["O", 0.6586, 0.5438, 0.989], ["O", 0.6157, 0.697, 0.3843], ["O", 0.9014, 0.5584, 0.8369], ["O", 0.8217, 0.1483, 0.2503], ["Ga", 0.63, 0.0439, 0.7122], ["O", 0.8748, 0.6409, 0.3637], ["Ga", 0.1058, 0.5506, 0.4992], ["Al", 0.5142, 0.1778, 0.2991], ["Ga", 0.3303, 0.9181, 0.8997], ["O", 0.6282, 0.9479, 0.574], ["Ga", 0.9343, 0.9405, 0.3173], ["O", 0.5154, 0.4481, 0.1356], ["O", 0.3154, 0.3917, 0.2801], ["Al", 0.2597, 0.5415, 0.825], ["O", 0.9506, 0.3525, 0.2696], ["O", 0.7131, 0.052, 0.0411], ["O", 0.2182, 0.9879, 0.8128], ["O", 0.99, 0.748, 0.0077], ["O", 0.7287, 0.5313, 0.5205], ["O", 0.3238, 0.178, 0.7794], ["O", 0.2788, 0.3919, 0.8107], ["Ga", 0.1892, 0.8803, 0.4292], ["O", 0.1297, 0.7637, 0.1894], ["Al", 0.0009, 0.7084, 0.2975], ["Al", 0.7415, 0.9314, 0.9393], ["Al", 0.8052, 0.9285, 0.5642], ["Al", 0.5996, 0.5501, 0.6115], ["O", 0.3987, 0.0978, 0.3573], ["O", 0.7441, 0.8013, 0.0117], ["O", 0.6189, 0.5009, 0.7491], ["Al", 0.9201, 0.3471, 0.4221], ["Al", 0.2278, 0.3267, 0.1659], ["O", 0.1126, 0.4026, 0.1025], ["Al", 0.4983, 0.011, 0.4653], ["O", 0.53, 0.1949, 0.9301], ["O", 0.1284, 0.6243, 0.3599], ["Al", 0.8624, 0.7301, 0.102], ["O", 0.3051, 0.8053, 0.3327], ["O", 0.396, 0.6011, 0.8015], ["O", 0.277, 0.9775, 0.1823], ["Al", 0.1608, 0.1411, 0.7685], ["Ga", 0.1361, 0.9137, 0.129], ["O", 0.34, 0.3048, 0.0514], ["Al", 0.6281, 0.7022, 0.0434], ["O", 0.4494, 0.9662, 0.004], ["O", 0.938, 0.186, 0.0691], ["Ga", 0.6067, 0.2974, 0.8244], ["O", 0.162, 0.2024, 0.9256], ["O", 0.27, 0.824, 0.0123], ["Ga", 0.223, 0.381, 0.6519], ["O", 0.3912, 0.8564, 0.7553], ["Al", 0.7808, 0.1788, 0.1041], ["O", 0.0675, 0.9731, 0.9955], ["O", 0.4933, 0.8638, 0.4311], ["O", 0.6763, 0.2967, 0.0904], ["Al", 0.646, 0.41, 0.4153], ["O", 0.7678, 0.3029, 0.4471], ["O", 0.1482, 0.542, 0.7126], ["Al", 0.7321, 0.6221, 0.3074], ["Al", 0.0123, 0.8555, 0.9102], ["O", 0.699, 0.475, 0.2843], ["O", 0.7329, 0.6572, 0.1595], ["O", 0.0353, 0.8368, 0.3989], ["Ga", 0.3883, 0.3917, 0.4426], ["O", 0.3572, 0.2876, 0.5649], ["O", 0.6252, 0.9715, 0.8478], ["O", 0.5192, 0.471, 0.5077], ["O", 0.3991, 0.611, 0.314], ["O", 0.0023, 0.1167, 0.8131], ["Al", 0.0607, 0.7997, 0.636]]}, "run_times": ["r²SCAN and HSE06 on the channel's crystal in our DFT code (8 atoms): 44 s on 16 vCPUs (Intel Xeon).", "melt and quench of the insulator on the channel with PET-MAD, 10 runs (254 atoms): 967 to 1,960 s each on 16 vCPUs (AMD EPYC, Intel Xeon).", "r²SCAN relaxation of the stack in our DFT code, 10 runs (254 atoms): 199 to 619 s each on 16 vCPUs (AMD EPYC, Intel Xeon).", "melt, quench and vibrations of the glass with PET-MAD, on its energy's gradient, 6 runs (125 atoms): 5,572 to 5,765 s each on 4 vCPUs (AMD EPYC).", "r²SCAN relaxation of the glass in our DFT code, 6 runs (125 atoms): 160 to 303 s each on 16 vCPUs (AMD EPYC, Intel Xeon).", "levels of the glass in our DFT code, once with HSE06 and twice with dielectric-dependent PBE0, 6 runs (125 atoms): 225 to 389 s each on 16 vCPUs (AMD EPYC, Intel Xeon)."]}